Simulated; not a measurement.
{"formula": "TmRhAl", "space_group": "Pnma", "property": "relaxed structure and formation energy", "method": {"name": "r²SCAN", "program": "our DFT code", "known_error": "On compounds of trivalent lanthanides with 4f in the core in our tests, it missed measured volumes by 1.5% and five formation enthalpies by 0.1 eV per atom on average. Its competing phases and elements may have used one too. Put on one zero, their energies agreed within 0.13 meV per atom in nine of ten, but about one magnetic run in fifty ended in another state."}, "notes": ["A learned potential took the relaxation's first steps, and DFT finished it. No distortion of lower symmetry was looked for, except any that an order of spins or orbitals brings, so the crystal may be unstable against one.", "The hull is built from a list of measured and predicted phases of these elements, in the same method. Most of those were relaxed by a learned potential and then loosely by DFT, which in a few left the potential's cell as it was.", "The states at the Fermi level are averaged over about 0.1 eV.", "The formation energy is relative to hcp Tm (taken without spin, though weak 5d moments would lower it by about 25 meV per atom), fcc Rh and fcc Al.", "The relaxed crystal is itself among the listed phases, one from the Materials Project.", "Tm is calculated as trivalent, with its 4f electrons held in the core, so their moment and levels are left out. Its PAW file is pslibrary's, regenerated with an added f projector that was set by agreement with VASP.", "Holding 4f in the core leaves false steps in formation energy from one lanthanide to the next. The energy above the hull mostly cancels these steps. A frozen 4f shell overstates the lanthanides' contraction. In our r²SCAN tests against measured cells, insulators' volumes were typically 2% too large with Pr or Nd and 1 to 2% too small with Dy to Tm, against 0.5% too large with Y, La or Lu."], "caution": "Some of these results are doubtful; see the notes after them.", "structure": {"cell": {"a": 6.75, "b": 4.139, "c": 7.884}, "sites": [["Tm", "4c", 0.0367, 0.25, 0.1783], ["Rh", "4c", 0.2626, 0.25, 0.8762], ["Al", "4c", 0.1352, 0.25, 0.5588]], "relaxed_in": "r²SCAN", "before_relaxation": {"source": "a calculated one from the Materials Project", "space_group": "Pnma", "cell": {"a": 6.797, "b": 4.106, "c": 7.906}, "sites": [["Tm", "4c", 0.0376, 0.25, 0.179], ["Rh", "4c", 0.2622, 0.25, 0.8768], ["Al", "4c", 0.1341, 0.25, 0.5595]]}}, "values": {"formation_energy_eV_per_atom": -1.017, "energy_above_hull_meV_per_atom": 0, "band_gap_eV": 0.0, "states_at_fermi_level_per_eV_per_atom": 0.49, "unenhanced_sommerfeld_coefficient_mJ_per_K2_per_mol_of_atoms": 1.17, "density_g_per_cm3": 9.01, "volume_Å3_per_atom": 18.36, "magnetic_order_without_4f_moments": "none", "dimensions_of_bonding": 3, "is_polar": false, "nearest_neighbours_Å": {"Rh–Al": 2.57, "Tm–Rh": 2.83}, "neighbours": {"Tm": "5 Rh (1 at 2.83 and 4 at 2.92 Å), 6 Al at 3.07 to 3.29 Å and 4 Tm (2 at 3.53 and 2 at 3.56 Å)", "Rh": "4 Al (1 at 2.57, 2 at 2.61 and 1 at 2.65 Å) and 5 Tm (1 at 2.83 and 4 at 2.92 Å)", "Al": "4 Rh (1 at 2.57, 2 at 2.61 and 1 at 2.65 Å), 2 Al at 2.91 Å and 6 Tm at 3.07 to 3.29 Å [distorted cuboctahedron]"}, "shortest_distances_of_other_pairs_Å": {"Rh–Rh": 3.92}, "lowest_mixture_of_other_formulas": [{"formula": "Tm2Rh2Al", "space_group": "Immm", "share_of_atoms": 0.556, "formation_energy_eV_per_atom": -1.022, "structure_is_from": "Alexandria"}, {"formula": "Tm2RhAl3", "space_group": "P6_3/mmc", "share_of_atoms": 0.333, "formation_energy_eV_per_atom": -0.815, "structure_is_from": "Alexandria"}, {"formula": "RhAl", "space_group": "Pm-3m", "share_of_atoms": 0.111, "formation_energy_eV_per_atom": -1.167, "structure_is_from": "the Materials Project"}], "energy_above_that_mixture_meV_per_atom": -48}, "notes_on_the_results": {"notes": ["Learned potentials relaxed some other structures of this formula and put them higher, and DFT didn't calculate them, so one may still be lower. Of those with another symmetry than this one, the nearest is in space group P-62m, and is estimated to lie about 30 meV per atom higher.", "No lower state came from starting with parallel or opposed spins."]}, "run_times": {"relaxation_and_ground_state": ["Our DFT code, r²SCAN single point, 8 runs (12 atoms): from 11 s (144 k-points, light settings) to 34 s (144 k-points, spin-polarised, light settings) on 4 vCPUs (AMD EPYC), summing to 2.9 min.", "Our DFT code, r²SCAN single point, 4 runs: from 7 s (12 atoms, 420 k-points) to 22 s (24 atoms, 96 k-points, spin-polarised, light settings) on 16 vCPUs (AMD EPYC), summing to 55 s.", "Our DFT code, r²SCAN relaxation, 2 runs (12 atoms): 12 s (200 k-points, 6 steps) and 22 s (420 k-points, 4 steps) on 16 vCPUs (AMD EPYC).", "Our DFT code, r²SCAN single point with band energies (12 atoms, 224 k-points, bands at 198 k-points): 12 s on 16 vCPUs (AMD EPYC).", "Together these used 38 vCPU-minutes."]}}